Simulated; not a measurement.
{"formula": "MnCr2S4", "space_group": "Fd-3m", "property": "relaxed structure and ground state", "method": {"name": "rev-vdW-DF2", "program": "VASP 6.6.1", "in_general": "The crystal is relaxed with density functional theory in VASP, a plane-wave PAW code, using rev-vdW-DF2, a nonlocal van der Waals functional, with spin. DFT starts from a learned potential's guess (PET-MAD or PET-OMat) where that lies near the starting structure, and from the starting structure too where the guess goes far. A few collinear magnetic orders are tried wherever a moment survives, and the relaxation keeps the starting symmetry unless such an order lowers it. All this is at 0 K, for perfectly ordered crystals, without zero-point energy, spin–orbit coupling or a Hubbard U. VASP gives the energies, forces and stresses, and our own optimiser moves the atoms and the cell, with the stress corrected for the finite cutoff.", "caveats": ["This functional's exchange is a GGA's, which makes a magnetic insulator's gap far too narrow, or closes it. In our test rev-vdW-DF2 gave NiCl₂ 1.0 eV, where HSE06 gave 4.2."]}, "notes": ["This functional's exchange is a GGA's, which makes a magnetic insulator's gap far too narrow, or closes it. In our test rev-vdW-DF2 gave NiCl₂ 1.0 eV, where HSE06 gave 4.2."], "caution": "Some of these results are doubtful; see the notes after them.", "values": {"volume_Å3_per_atom": 17.74, "density_g_per_cm3": 3.84, "formation_energy_eV_per_atom": -0.755, "band_gap_eV": 0.19, "least_direct_gap_eV": 0.19, "magnetic_order": "ferrimagnetic", "net_spin_moment_μB_per_formula_unit": 1.0, "largest_atomic_spin_moment_μB": 3.79}, "structure": {"origin_choice": 2, "cell": {"a": 9.977}, "sites": [["Mn", "8a", 0.125, 0.125, 0.125], ["Cr", "16d", 0.5, 0.5, 0.5], ["S", "32e", 0.2608, 0.2608, 0.2608]], "relaxed_in": "rev-vdW-DF2", "starting_structure": "a measured one from the Crystallography Open Database", "before_relaxation": {"space_group": "Fd-3m", "origin_choice": 2, "cell": {"a": 10.11}, "sites": [["Mn", "8a", 0.125, 0.125, 0.125], ["Cr", "16d", 0.5, 0.5, 0.5], ["S", "32e", 0.2613, 0.2613, 0.2613]]}}, "measured": ["Measured at an unlisted temperature: a = 10.110 Å (Raccah et al., Journal of Applied Physics, 1966; COD 9012044). The relaxed volume is 3.9% smaller. In the measured cell, the relaxed fractional coordinates put every atom within 0.01 Å of its measured place."], "notes_on_the_results": {"notes": ["Relaxed MnCr₂S₄: space group Fd-3m, 14 atoms in the primitive cell, 17.74 Å³ per atom, 3.84 g/cm³", "Neighbours: Mn has 4 S at 2.35 Å [MnS₄ tetrahedron]. Cr has 6 S at 2.39 Å [CrS₆ octahedron, angles 85 to 95°]. S has 1 Mn at 2.35 Å and 3 Cr at 2.39 Å. The shortest Cr–Cr distance is 3.53 Å.", "Formation energy: −0.755 eV per atom, from antiferromagnetic γ-Mn (space group I4/mmm, not its usual form), antiferromagnetic bcc Cr (space group Im-3m) and orthorhombic S₈ (space group Fddd).", "Magnetism: ferrimagnetic, with a net moment of 1.00 μB per formula unit (μ₀M = 0.094 T). Spins are parallel out to 3.53 Å, and opposed in all of the Cr–Mn pairs at 4.14 Å and in none of the Mn–Mn pairs at 4.32 Å. The moments within atomic spheres, whose radii are about 0.4 of each atom's shortest bond and so grow with it, are Mn −3.79, Cr 2.51, S −0.07 μB.", "This is the lowest state found from nine collinear starts. On the structure relaxed from parallel spins, rougher runs with fewer k-points give the states these energies in meV per Mn or Cr atom, by the share of pairs that are opposed: this order (none of Cr–Cr at 3.56 Å, all of Cr–Mn at 4.17 Å and none of Mn–Mn at 4.36 Å), −35; none of Cr–Cr at 3.56 Å, half of Cr–Mn at 4.17 Å and all of Mn–Mn at 4.36 Å, −33; 2/3 of Cr–Cr at 3.56 Å, half of Cr–Mn at 4.17 Å and half of Mn–Mn at 4.36 Å, −23; parallel, 0. With each relaxed and with the full k-points, this state lies 44 meV per Mn or Cr atom below parallel spins. The list leaves out further states, from −23 up.", "By our own fit to the orders' energies, the couplings compete. So a non-collinear order, which this search leaves out, may be lower.", "Band gap (rev-vdW-DF2): 0.19 eV, direct, at Γ. Both edges belong to the minority spin."], "on_the_method": {"caveats": ["By our own fit to the orders' energies, the couplings compete. So a non-collinear order, which this search leaves out, may be lower."]}}, "run_times": {"this_calculation": ["VASP, rev-vdW-DF2 single point, 12 runs (14 atoms, spin-polarised): from 55 s (4×4×4 k-mesh, light settings) to 3.1 min (128 k-points) on 16 vCPUs (AMD EPYC), summing to 22 min.", "VASP, rev-vdW-DF2 single point (28 atoms, 32 k-points, spin-polarised, light settings): 5.7 min on 32 vCPUs (Intel Xeon).", "The learned potential PET-OMat, finite-difference Hessian to precondition DFT's relaxation, 2 runs (14 atoms): 7 to 8 s each on 4 vCPUs (Intel Xeon).", "VASP, rev-vdW-DF2 relaxation, 2 runs (14 atoms, 4×4×4 k-mesh, spin-polarised): 4.6 min (3 steps) and 6.9 min (4 steps) on 16 vCPUs.", "VASP, rev-vdW-DF2 single point with band energies (14 atoms, 5×5×5 k-mesh, bands at 35 k-points, spin-polarised): 6.9 min on 16 vCPUs (AMD EPYC).", "Together these used 14 vCPU-hours."]}}